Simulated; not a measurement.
{"formula": "NbFeSb", "space_group": "F-43m", "property": "Bader charges", "method": {"name": "r²SCAN, with Bader's analysis of the density", "program": "our DFT code", "known_error": "In our tests on over 100 crystals, our DFT code's and VASP's mean charges of an element differed by 0.01 e in the median, and by about 0.3 e at most, in perchlorates, where our DFT code's match a calculation with all the electrons."}, "notes": ["A Bader charge is not an oxidation state: in a salt it's usually smaller, and in an alloy it also counts how the atoms share the space.", "Our own script averages the atoms' charges, and gives any maximum of the density on a bond between two like atoms of a non-metal or metalloid to those atoms.", "The values leave out spin–orbit coupling."], "caution": "The crystal's structure or ground state is in some doubt; see the notes after the results.", "structure": {"cell": {"a": 5.925}, "sites": [["Nb", "4a", 0, 0, 0], ["Fe", "4c", 0.25, 0.25, 0.25], ["Sb", "4b", 0.5, 0.5, 0.5]], "relaxed_in": "r²SCAN", "starting_structure": "a calculated one from the Materials Project"}, "values": {"mean_charges_e": {"Nb": 1.09, "Fe": -0.69, "Sb": -0.4}, "mean_basin_volumes_Å3": {"Nb": 15.2, "Fe": 14.1, "Sb": 22.7}}, "ground_state": {"method": "r²SCAN", "program": "our DFT code", "energy_above_hull_meV_per_atom": 0, "magnetic_order": "none"}, "notes_on_the_results": {"notes": ["The remaining notes are on the crystal's structure and ground state.", "Without spin–orbit coupling, a narrow gap in r²SCAN of a compound of Sb, Te, Hg or Tl can be too wide as well as too narrow."]}, "run_times": {"this_property": ["Our DFT code, r²SCAN single point with Bader charges (3 atoms, 9×9×9 k-mesh): 5 s on 4 vCPUs (AMD EPYC)."]}}